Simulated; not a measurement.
{"formula": "Sr4GeTeBr2", "space_group": "P2/m", "property": "orbital make-up of the electronic states", "method": {"name": "r²SCAN+rVV10, with Löwdin's projections of the states", "program": "our DFT code", "known_error": "In our tests on 61 crystals, our DFT code and VASP agreed within 0.05 eV on a centre and 1 point on a share nine times in ten, but another choice of orbitals often changes a share by 10 to 60% of itself, and typically moves a centre by 0.1 eV, or by 0.3 for an early metal's d and 0.7 for a metal's p."}, "notes": ["Our DFT code projects the states on free atoms' orbitals, made orthogonal by Löwdin's method, and our own script averages over energy, so counts and shares are approximate.", "A shell's centre is the mean energy of the middle 80% of its filled states, over all its element's atoms, and its marks are the means around their 10% and 90% points. Its count includes its share of the bonds, so a formally empty shell has one too.", "Energies are from the valence-band top, and states are counted down to −17 eV. A shell may have gaps between its marks, so its centre is a mean and needn't be a level. Weight in a distant band can pull a mark far out, and the centre too.", "The shares of the highest filled and the lowest empty state are means over any states that are degenerate with them. Those within 0.3 eV can differ, since a flatter band nearby can outweigh that state.", "The rest of the states lies in shells that aren't named, such as most elements' outer s, or in no orbital, as between the atoms. Most metals' empty p shells aren't projected on, so their neighbours' counts and shares take in part of that weight.", "The empty d shell of Sr is projected on for the shares, and not for the counts.", "The d shell of Sr is wide enough to take in part of the neighbours' states, so its weight in the filled states can be too high.", "These states are calculated without spin–orbit coupling, which would split Br 4p and Te 5p."], "caution": "The crystal's structure or ground state is in some doubt; see the notes after the results.", "structure": {"cell": {"a": 7.811, "b": 4.662, "c": 8.161, "beta": 110.23}, "sites": [["Sr", "2m", 0.2263, 0, 0.7666], ["Sr", "2n", 0.2211, 0.5, 0.2223], ["Ge", "1a", 0, 0, 0], ["Te", "1f", 0, 0.5, 0.5], ["Br", "1e", 0.5, 0.5, 0], ["Br", "1g", 0.5, 0, 0.5]], "relaxed_in": "r²SCAN+rVV10", "starting_structure": "a calculated one from the Alexandria database"}, "values": {"filled_shells": {"Ge 4s": {"electrons_per_atom": 1.7, "centre_eV": -7.14, "lower_mark_eV": -7.3, "upper_mark_eV": -6.5}, "Ge 4p": {"electrons_per_atom": 4.5, "centre_eV": -0.76, "lower_mark_eV": -1.2, "upper_mark_eV": -0.3}, "Te 5s": {"electrons_per_atom": 1.8, "centre_eV": -11.83, "lower_mark_eV": -11.9, "upper_mark_eV": -11.8}, "Te 5p": {"electrons_per_atom": 5.4, "centre_eV": -3.42, "lower_mark_eV": -3.8, "upper_mark_eV": -3.0}, "Br 4p": {"electrons_per_atom": 5.7, "centre_eV": -5.72, "lower_mark_eV": -6.3, "upper_mark_eV": -5.2}}, "shares_within_0.3_eV_of_the_valence_band_top_percent": {"Ge 4p": 56, "Sr 4d": 40, "Br 4p": 1, "the rest": 3}, "shares_within_0.3_eV_of_the_conduction_band_bottom_percent": {"Sr 4d": 89, "Ge 4p": 2, "Br 4p": 1, "Te 5p": 1, "the rest": 8}, "shares_of_the_highest_filled_state_percent": {"Ge 4p": 60, "Sr 4d": 36, "Br 4p": 2, "the rest": 2}, "shares_of_the_lowest_empty_state_percent": {"Sr 4d": 96, "the rest": 4}}, "ground_state": {"method": "r²SCAN+rVV10", "program": "our DFT code", "energy_above_hull_meV_per_atom": 36, "magnetic_order": "none"}, "notes_on_the_results": {"notes": ["The remaining notes are on the crystal's structure and ground state.", "In r²SCAN+rVV10, a gap as narrow as this crystal's is often half the real one, or less."]}, "run_times": {"this_property": ["Our DFT code, r²SCAN+rVV10 single point with density of states, 2 runs (8 atoms, 112 k-points, 768-point k-mesh for the density of states): 45 to 54 s each on 16 vCPUs (Intel Xeon).", "Of these, the runs added for the analysis of the shells (methods run: r²SCAN+rVV10) used 12 vCPU-minutes.", "Of these, the runs added for the analysis of the band edges (methods run: r²SCAN+rVV10) used 14 vCPU-minutes.", "A calculation may also rest on runs that weren't added for it."]}}